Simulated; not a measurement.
{"material": "amorphous Si₇₉B₂₁ oxynitride with 18% N", "nominal_atomic_percent": {"B": 7.67, "N": 11.43, "O": 52.06, "Si": 28.85}, "how_its_cells_were_made": "The learned potential PET-MAD-S 1.6 cooled 6 melts of about 103 atoms (starting temperature 4200 to 4500 K) at 110 to 120 K/ps, with its pressure corrected to DFT's, to 45% of their starting temperature, and then to 300 K in a few ps. VASP, in r²SCAN+rVV10 without spin, then relaxed each glass's atoms and volume at 0 K. Springs kept the hot anions from pairing. So fast a quench leaves more disorder than a real glass has, and the composition may really crystallise or unmix.", "cell": "Number 4 of 6. One cell's values scatter about the glass's.", "atoms_in_the_cell": {"B": 8, "N": 12, "O": 52, "Si": 29}, "structure": {"method": "A learned potential's quench, last relaxed in r²SCAN+rVV10 by our DFT code.", "cubic_cell_side_angstrom": 11.101, "positions_angstrom": {"B": [[10.75, 3.61, 9.87], [10.83, 4.54, 2.53], [0.17, 1.86, 2.5], [3.85, 6.68, 4.64], [0.51, 5.35, 0.35], [2.03, 6.72, 6.3], [3.48, 6.42, 8.4], [2.42, 9.0, 1.68]], "N": [[6.62, 0.12, 0.27], [0.25, 0.79, 1.57], [11.01, 2.98, 8.55], [0.73, 1.36, 3.75], [4.57, 5.57, 7.94], [5.22, 2.91, 7.64], [8.27, 10.14, 1.79], [8.09, 2.43, 7.29], [10.47, 5.38, 1.33], [2.65, 7.35, 5.13], [10.67, 3.15, 2.19], [10.04, 2.7, 5.78]], "O": [[10.29, 9.16, 8.83], [6.57, 1.88, 2.77], [8.62, 9.96, 6.9], [3.83, 6.13, 3.38], [10.57, 0.07, 5.69], [7.63, 3.32, 4.57], [8.13, 0.75, 5.08], [1.34, 2.01, 6.38], [7.74, 8.96, 9.11], [0.16, 5.05, 3.71], [1.29, 0.04, 10.26], [2.06, 8.05, 2.59], [5.24, 6.01, 1.13], [9.34, 4.79, 7.63], [4.21, 3.82, 10.03], [2.57, 3.89, 7.91], [7.09, 5.69, 6.63], [6.21, 7.09, 10.05], [8.77, 9.43, 4.37], [2.53, 6.88, 7.55], [2.39, 1.51, 8.6], [2.25, 10.34, 1.9], [3.44, 6.71, 9.74], [5.72, 4.34, 3.09], [5.43, 10.73, 2.34], [9.62, 0.15, 10.6], [4.08, 0.43, 10.21], [0.59, 4.48, 10.39], [9.59, 3.37, 10.59], [1.16, 7.85, 9.7], [0.87, 5.97, 6.15], [8.57, 1.75, 1.15], [2.45, 2.24, 0.07], [3.5, 4.21, 1.56], [9.86, 7.28, 10.73], [8.09, 3.96, 1.97], [1.55, 6.21, 0.53], [5.34, 9.55, 9.49], [9.42, 5.97, 5.29], [4.97, 6.52, 5.39], [4.89, 2.16, 0.89], [7.84, 6.32, 0.85], [8.98, 7.37, 7.43], [6.18, 8.39, 1.24], [10.8, 9.87, 2.9], [0.14, 7.68, 4.39], [5.87, 7.83, 7.53], [2.93, 8.52, 0.48], [9.35, 7.74, 2.33], [11.05, 9.4, 0.34], [6.49, 0.81, 8.85], [1.68, 9.94, 4.33]], "Si": [[5.76, 1.09, 1.65], [5.58, 11.08, 9.9], [4.17, 3.96, 8.37], [6.27, 8.32, 9.01], [2.31, 7.32, 10.69], [0.05, 11.02, 0.18], [8.93, 8.87, 8.02], [1.03, 10.85, 3.0], [1.63, 8.33, 4.13], [8.45, 0.27, 0.59], [5.62, 6.34, 6.86], [9.39, 6.71, 1.08], [6.39, 6.92, 0.54], [9.08, 10.57, 5.48], [10.85, 8.44, 10.16], [3.74, 3.18, 0.33], [9.7, 3.21, 7.42], [0.17, 1.54, 5.36], [8.38, 2.28, 5.56], [7.03, 3.41, 3.07], [8.68, 5.96, 6.74], [2.56, 1.01, 10.1], [6.57, 2.16, 7.96], [6.6, 9.88, 1.53], [1.53, 2.65, 7.86], [4.57, 5.18, 2.33], [10.97, 6.16, 4.86], [9.35, 9.27, 2.85], [9.3, 3.2, 1.12]]}}, "density": {"method": "The volume that VASP's r²SCAN+rVV10 gave after the learned potential's quench.", "known_error": "It was 4% from the measured density (root mean square) in 45 oxide glasses and dense films.", "g_per_cm3": 2.31}, "thermal_conductivity": {"method": "Calculated by the harmonic theory of Allen and Feldman, in r²SCAN+rVV10 without spin, by our plane-wave PAW DFT code. That relaxed the cell's atoms again at its volume, to 0.003 eV/Å, and found its force constants by perturbation theory, at 500 eV and Γ. They were interpolated to 4×4×4 wavevectors, with the long-ranged forces of the Born charges. A mode's diffusivity sums its couplings to the others by the heat flux, and we gave that sum's delta function a Gaussian's standard deviation of 1.7 meV, which is four spacings of the lower half of the modes. The modes have Bose–Einstein statistics, and the structure is frozen at every temperature. Anharmonicity, the long free paths of sound waves, any electrons' heat and a film's interfaces are left out.", "known_error": "It usually reads low, and it failed its check on films. For about 55 bulk oxide glasses at room temperature, it gave a median 0.8 of the measured value, and 0.65 to 1.1 for eight in ten. About a quarter of those were measured as diffusivities, which we multiplied by our own heat capacities. For 19 oxide and nitride films the median was 0.8 too, but that range was 0.5 to 1.6, and it predicted the changes between one laboratory's films no better than assuming none. In–Zn and In–Ga–Zn oxides read 0.45 to 0.75, and no oxide of Hf or Zr could be checked. Other temperatures are nearly unchecked, and the cold values can be much lower still, as Si₃N₄'s was at 100 K.", "at_300_k_w_per_m_k": 0.865, "along_x_y_and_z_at_300_k_w_per_m_k": [0.822, 0.923, 0.85], "by_temperature_w_per_m_k": {"100 K": 0.384, "150 K": 0.56, "200 K": 0.689, "250 K": 0.788, "300 K": 0.865, "400 K": 0.974, "500 K": 1.05, "600 K": 1.09}}, "dielectric_response": {"method": "Perturbation theory in r²SCAN+rVV10 by our DFT code, on a shifted 2×2×2 mesh, with the ions' part from the harmonic modes at Γ. One soft mode can dominate that part in a cell.", "known_error": "These weren't themselves checked against measurements. In 356 oxide cells both constants were a median 2% above those of a method in VASP, whose static constant erred by about 25% against measured oxides. That one was 1.6 to 1.8 times too high for five of nine films with much La or Zr, and only 0.4 to 0.6 of the four highest measured constants, those of Nb₂O₅, SrTa₂O₆, LaLuO₃ and a bismuth borate.", "electronic_dielectric_constant": 2.44, "static_dielectric_constant": 4.52, "mean_born_charges_e": {"B": 2.17, "N": -1.98, "O": -1.67, "Si": 3.21}}, "run_times": ["r²SCAN+rVV10 relaxation, perturbation theory with a field and Allen–Feldman sums in our DFT code (101 atoms): 395 s on 16 vCPUs (AMD EPYC)."]}